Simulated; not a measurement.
{"formula": "HgPuO4", "space_group": "P2_1/c", "property": "effective masses", "method": {"name": "r²SCAN without spin–orbit coupling or phonons, as the bare bands' conductivity masses, averaged over each edge's carriers at 300 K", "program": "The DFT code and BoltzTraP2 26.3.1"}, "notes": ["A carrier's mass is the harmonic mean over directions.", "The distance to the next band is the least at one k-point, among the states within 0.1 eV of the edge.", "A density-of-states mass is that of one band with both spins which would hold as many carriers.", "The moments are held in their order, which a real crystal may have lost at 300 K. Another order, even of nearly the same energy, can halve or double a heavy mass.", "In reality an actinide's 5f bands are much changed by spin–orbit coupling and by correlation, which are left out, so the figures for any edge that is made of them are only a rough guide.", "Coordinates of k are in the reciprocal axes of the conventional cell.", "The remaining notes are on the crystal's structure and ground state.", "A partly filled 5f shell has several states in r²SCAN, and a calculation can end in one that is up to 0.1 eV per atom above the lowest, with another gap and another ranking of the magnetic orders.", "r²SCAN puts the filled 5f levels of plutonium too high and the empty ones too low, so the real gap may be much wider than r²SCAN's, as it was by 1.5 to 2 eV in our tests of three dioxides.", "r²SCAN can choose the wrong magnetic order, or give one to a crystal that really has none."], "caution": "Some of these results are doubtful; see the notes after them.", "values": {"electron_mass_mₑ": 3.2, "electron_masses_by_direction_mₑ": {"along c": 2.2, "along b": 3.1, "normal to the bc plane": 5.6}, "electron_density_of_states_mass_mₑ": 1.9, "effective_density_of_conduction_states_at_300_K_per_cm3": 6.5e+19, "conduction_bottom_at": "Γ", "distance_to_the_next_conduction_band_of_its_spin_eV": 0.22, "distance_to_the_conduction_bottom_of_the_other_spin_eV": 0.61, "hole_mass_mₑ": 3.1, "hole_masses_by_direction_mₑ": {"along [101]": 1.4, "along b": 7.2, "at 8° from [10−1]": 7.6}, "hole_density_of_states_mass_mₑ": 4.4, "effective_density_of_valence_states_at_300_K_per_cm3": 2.3e+20, "valence_top_at": "near k = (0.33, 0, −0.42)", "distance_to_the_next_valence_band_of_its_spin_eV": 0.0, "distance_to_the_valence_top_of_the_other_spin_eV": 0.47}, "structure": {"cell": {"a": 6.615, "b": 5.45, "c": 5.921, "beta": 111.68}, "sites": [["Hg", "2a", 0, 0, 0], ["Pu", "2d", 0.5, 0, 0.5], ["O", "4e", 0.181, 0.1079, 0.3383], ["O", "4e", 0.4335, 0.7798, 0.8068]], "relaxed_in": "r²SCAN", "starting_structure": "a calculated one from the Alexandria database"}, "ground_state": {"method": "r²SCAN", "program": "dft", "energy_above_hull_meV_per_atom": 64, "magnetic_order": "ferromagnetic", "kind_of_order_is_decided_in_this_method": false}, "notes_on_the_results": {"notes": ["HSE06 puts the valence top at Γ, so the holes' masses may differ from these.", "The gap of these bands, 0.87 eV, is well under HSE06's, 2.41, so their edges may be other states than the real ones, or have other shapes.", "The remaining notes are on the crystal's structure and ground state.", "The crystal's relaxation moved far from the starting structure.", "The ground state's moments on plutonium are the spins alone, without the orbital moments that spin–orbit coupling brings. The real moments on plutonium, and their order, may be quite different, or they may vanish.", "The magnetic order is undecided, since the lowest states are too close to rank with confidence.", "The gap depends on the order: in r²SCAN and on the same k-points, another state, with opposed spins and no net moment, has a gap that is 0.19 eV wider."], "on_the_method": {"known_error": "We have no test on magnets or on bands as narrow as its electrons' and holes', whose masses depend strongly on the functional, and whose real carriers often hop as small polarons."}}, "run_times": {"this_property": ["r²SCAN single point with band energies, 6 runs (12 atoms, 240 k-points, spin-polarised): from 48 s (bands at 1 k-point) to 1.9 min (bands at 320 k-points) on 16 vCPUs (Intel Xeon), summing to 8.0 min.", "BoltzTraP2, band interpolation and Boltzmann transport (12 atoms, 7 bands, 544 irreducible k-points): 7 s on 4 vCPUs (Intel Xeon).", "Together these used 2.1 vCPU-hours."]}}